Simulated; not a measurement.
{"material": "amorphous SiO₂/largely crystalline HfO₂ with an oxide layer of 75% Ca and 25% Mg", "family": "dipole layers between amorphous silica and largely crystalline hafnia", "design": {"dopant": "Ca", "codopant": "Mg", "share": 25}, "added_cations_1e14_per_cm2": {"Ca": 5.44, "Mg": 1.81}, "method": "Learned potentials made this structure. NEP89 quenched the two films, and PET-MAD relaxed them, and then, with every mass set to 25 u, melted the middle of the stack at 5000 K, held it at 3200 K for 4.5 ps, cooled it to 1400 K in 9 ps and then to 100 K, and relaxed it. r²SCAN at 500 eV (PAW, Γ point, dipole correction) then relaxed it for up to 12 steps, towards 0.12 eV/Å. Atoms tagged 0 stayed where the potentials put them, and those tagged 2 moved as one body. The undoped stacks' and crystalline oxides' values were calculated beforehand in the DFT code, with the same PAW files. A threshold shift is the vacuum step of a blank, which is the same stack with a layer of HfO₂, less this stack's.", "check_against_measurements": "This method missed its check: for six elements, differences between mean shifts were 0.32 V off, where 0.25 was allowed and predicting no change gives 0.44. That supports a large change's direction, and not its size. The other quantities are unchecked. No measured shift was compared for Ca.", "limits": "There is no silicon channel, gate metal or fixed charge, and the layer was put at the interface by hand. The potentials have no explicit long-range electrostatics. PET-MAD's energies favour large dipoles more than r²SCAN's do, so it probably exaggerates differences between layers. The slab's free faces can set its gap. The melt's height is fixed by an assumed volume for each oxide, which the added thickness mostly repeats.", "note": "This is one small glass. Its step scatters from glass to glass by 0.6 to 1.2 V, depending on the layer, so only the mean of many is a prediction. A state's shares are as the DFT code divides it among the atoms, and another division would give other shares.", "zero_of_the_shifts": "The blank only adds HfO₂ to HfO₂, which should shift nothing, yet its vacuum step lies 0.26 ± 0.05 V from that of the stack with no layer, for an unknown cause. So the zero of these shifts is unsure by about that much, and those from the blank were mostly more negative than the measured ones.", "threshold_shift_of_all_cells_V": {"mean": -0.756, "standard_error": 0.079, "cells": 127, "mean_from_the_stack_with_no_layer": -0.495}, "r2SCAN": {"vacuum_step_hafnia_less_silica_eV": -0.796, "slab_gap_eV": 4.551, "highest_filled_state_shares": {"O": 0.95, "Si": 0.0, "Hf": 0.04, "Mg": 0.0, "Ca": 0.0}, "lowest_empty_state_shares": {"O": 0.4, "Si": 0.01, "Hf": 0.59, "Mg": 0.0, "Ca": 0.0}, "threshold_shift_V": -1.59, "largest_force_left_eV_per_angstrom": 0.118, "dopants": {"Ca": {"effective_coordination_number": 5.11, "oxygen_bond_angstrom": 2.336, "share_of_its_oxygens_on_Si": 0.59, "share_of_its_oxygens_on_Hf": 0.59}, "Mg": {"effective_coordination_number": 4.42, "oxygen_bond_angstrom": 2.003, "share_of_its_oxygens_on_Si": 0.78, "share_of_its_oxygens_on_Hf": 0.33}}, "Si_O_Si_bridges": 39, "oxygens_on_one_Si": 18, "O_O_bonds": 0}, "structure_from_the_learned_potentials": {"cell_angstrom": [10.5, 10.5, 29.0], "elements": "O Si Si Si O O O Si O O O Si Si O Si O Si Si Si O Si O O Si O O O Si Si O O O O O Si O O Si O O Si O O O O Si O O Si O O O O Si O Si O O O Si Si O O Si O O O O O O O O Hf O O Hf O O O O Hf O O Hf Hf O Hf O O O Hf O Hf O O O O O Hf O Hf O O O Hf O O Hf O O Hf Hf O O Hf O O O O Hf Hf O O O O Hf O Hf O O Hf O O O Hf O O O Hf O Hf O O Hf O O O Mg O Ca O O O Ca Ca Ca Mg Ca Ca O", "tags": "1110001111100100011011100101100111000101100000110010101100000111001000012121221112122112221111122121211122121111212222112211112222121122222211211111111111111111", "positions_angstrom": [[3.545, 7.511, 9.955], [5.102, 7.021, 9.788], [7.361, 8.603, 10.282], [1.159, 3.825, 6.262], [6.919, 7.622, 6.277], [6.469, 1.469, 6.499], [10.12, 4.113, 10.168], [9.067, 3.582, 11.281], [4.482, 1.949, 15.268], [7.826, 10.012, 10.941], [3.911, 9.209, 11.942], [8.874, 3.632, 6.587], [10.361, 4.846, 8.762], [7.98, 4.778, 11.55], [3.841, 4.795, 6.066], [1.033, 4.197, 7.848], [7.846, 0.888, 7.176], [8.438, 0.845, 10.225], [3.369, 9.13, 10.401], [4.77, 3.497, 5.666], [5.873, 5.135, 14.34], [10.044, 0.742, 10.428], [2.442, 2.596, 13.804], [8.081, 8.376, 7.161], [1.217, 0.791, 8.498], [6.714, 6.294, 13.394], [1.856, 8.238, 7.679], [0.745, 8.71, 18.644], [0.686, 10.367, 9.678], [8.982, 2.022, 6.88], [10.392, 9.069, 9.131], [6.558, 5.233, 15.828], [5.79, 5.976, 10.878], [10.005, 6.577, 14.071], [2.26, 1.358, 7.396], [3.602, 4.779, 7.665], [3.718, 9.927, 8.889], [0.158, 5.598, 15.137], [2.317, 4.683, 5.473], [8.029, 2.331, 10.79], [3.43, 9.073, 13.549], [7.567, 8.204, 8.721], [1.594, 2.268, 6.247], [10.159, 4.002, 5.636], [4.715, 6.122, 5.744], [6.066, 3.047, 6.55], [1.687, 5.69, 15.703], [5.759, 8.452, 10.29], [0.318, 7.854, 8.155], [0.245, 6.421, 8.928], [2.16, 8.07, 13.7], [8.157, 9.908, 6.62], [9.659, 8.58, 18.951], [4.162, 3.597, 8.607], [9.906, 3.016, 12.477], [7.14, 6.143, 11.82], [7.372, 3.883, 6.025], [3.384, 2.216, 8.208], [7.768, 0.681, 8.762], [3.17, 9.232, 7.513], [5.41, 7.195, 6.754], [4.087, 3.88, 10.143], [7.963, 7.455, 11.3], [3.698, 1.524, 13.897], [5.585, 6.609, 8.269], [2.811, 0.039, 6.619], [4.868, 1.592, 12.78], [9.612, 7.793, 7.034], [8.996, 4.578, 7.91], [4.389, 8.449, 6.822], [5.712, 3.369, 8.121], [4.448, 8.508, 14.701], [4.171, 0.036, 23.098], [9.772, 3.488, 17.864], [5.644, 0.038, 21.713], [3.1, 0.049, 19.332], [2.879, 8.794, 23.47], [8.164, 7.036, 21.519], [7.046, 7.002, 17.751], [8.867, 9.002, 15.138], [0.369, 1.722, 18.107], [8.167, 3.537, 21.52], [10.234, 0.454, 13.811], [4.172, 3.537, 23.101], [6.756, 5.29, 22.005], [7.197, 8.819, 19.907], [0.484, 2.279, 13.989], [5.639, 7.038, 21.711], [0.072, 1.787, 23.521], [0.072, 8.788, 23.524], [5.576, 1.787, 18.182], [9.484, 1.765, 19.653], [8.39, 3.535, 19.414], [4.287, 1.841, 19.729], [1.778, 5.276, 19.764], [2.918, 0.038, 21.512], [5.319, 8.786, 23.526], [4.217, 6.673, 17.455], [9.423, 3.537, 23.101], [1.351, 7.291, 18.04], [1.505, 5.292, 21.999], [1.7, 8.743, 19.97], [9.73, 5.828, 16.522], [10.365, 4.023, 14.838], [1.509, 1.789, 21.998], [0.388, 7.04, 21.708], [6.737, 0.143, 17.841], [6.759, 1.787, 22.006], [1.749, 1.767, 19.726], [6.966, 1.792, 19.835], [8.177, 7.096, 19.396], [0.525, 5.213, 18.044], [5.643, 3.538, 21.714], [6.994, 5.316, 19.799], [1.508, 8.79, 21.997], [0.392, 0.039, 21.708], [0.07, 5.289, 23.524], [5.317, 5.288, 23.527], [7.03, 3.494, 17.898], [3.152, 3.568, 19.382], [9.421, 7.038, 23.101], [8.169, 0.031, 21.52], [0.326, 1.68, 15.998], [1.323, 10.149, 18.066], [4.491, 3.581, 17.725], [8.15, 0.088, 19.276], [2.916, 3.54, 21.517], [9.426, 0.035, 23.1], [8.13, 5.29, 23.474], [8.132, 1.79, 23.476], [9.175, 0.344, 15.599], [2.876, 5.293, 23.47], [4.122, 8.763, 19.251], [9.523, 5.481, 19.358], [6.757, 8.788, 22.004], [2.912, 7.047, 21.515], [0.391, 3.54, 21.708], [2.88, 1.79, 23.47], [4.168, 7.039, 23.099], [5.32, 1.787, 23.527], [3.193, 6.994, 19.278], [9.349, 0.372, 17.625], [8.13, 8.787, 23.477], [5.748, 5.333, 18.003], [1.828, 9.722, 10.636], [1.792, 3.553, 17.803], [2.944, 0.092, 13.929], [3.2, 6.884, 15.043], [4.3, 5.352, 14.493], [8.062, 7.064, 15.488], [4.342, 5.31, 19.593], [4.11, 0.432, 17.669], [6.332, 3.781, 13.613], [8.371, 3.689, 16.018], [3.146, 3.775, 15.821], [5.636, 3.238, 11.433], [6.17, 1.98, 14.272], [10.496, 8.663, 13.453], [5.21, 8.936, 17.195], [7.772, 1.642, 15.222]]}, "structure_after_r2SCAN": {"cell_angstrom": [10.5, 10.5, 29.0], "elements": "O Si Si Si O O O Si O O O Si Si O Si O Si Si Si O Si O O Si O O O Si Si O O O O O Si O O Si O O Si O O O O Si O O Si O O O O Si O Si O O O Si Si O O Si O O O O O O O O Hf O O Hf O O O O Hf O O Hf Hf O Hf O O O Hf O Hf O O O O O Hf O Hf O O O Hf O O Hf O O Hf Hf O O Hf O O O O Hf Hf O O O O Hf O Hf O O Hf O O O Hf O O O Hf O Hf O O Hf O O O Mg O Ca O O O Ca Ca Ca Mg Ca Ca O", "tags": "1110001111100100011011100101100111000101100000110010101100000111001000012121221112122112221111122121211122121111212222112211112222121122222211211111111111111111", "positions_angstrom": [[3.555, 7.542, 9.986], [5.107, 7.053, 9.778], [7.373, 8.648, 10.26], [1.159, 3.825, 6.262], [6.919, 7.622, 6.277], [6.469, 1.469, 6.499], [10.172, 4.082, 10.148], [9.067, 3.607, 11.225], [4.709, 2.218, 15.104], [7.81, 10.054, 10.945], [3.987, 9.368, 11.882], [8.874, 3.632, 6.587], [10.361, 4.846, 8.762], [8.011, 4.829, 11.426], [3.841, 4.795, 6.066], [1.033, 4.197, 7.848], [7.846, 0.888, 7.176], [8.434, 0.868, 10.219], [3.382, 9.168, 10.396], [4.77, 3.497, 5.666], [5.913, 5.351, 14.163], [10.04, 0.756, 10.41], [2.674, 2.772, 13.556], [8.081, 8.376, 7.161], [1.217, 0.791, 8.498], [6.794, 6.483, 13.246], [1.856, 8.238, 7.679], [0.829, 9.04, 18.276], [0.68, 10.37, 9.676], [8.982, 2.022, 6.88], [10.392, 9.069, 9.131], [6.639, 5.492, 15.608], [5.825, 5.994, 10.821], [10.184, 6.764, 13.679], [2.26, 1.358, 7.396], [3.602, 4.779, 7.665], [3.718, 9.927, 8.889], [0.298, 5.849, 14.817], [2.317, 4.683, 5.473], [8.027, 2.371, 10.726], [3.634, 9.265, 13.525], [7.567, 8.204, 8.721], [1.594, 2.268, 6.247], [10.159, 4.002, 5.636], [4.715, 6.122, 5.744], [6.066, 3.047, 6.55], [1.751, 5.975, 15.579], [5.775, 8.477, 10.281], [0.318, 7.854, 8.155], [0.245, 6.421, 8.928], [2.374, 8.281, 13.759], [8.157, 9.908, 6.62], [9.748, 8.891, 18.59], [4.162, 3.597, 8.607], [9.828, 3.048, 12.458], [7.208, 6.205, 11.702], [7.372, 3.883, 6.025], [3.384, 2.216, 8.208], [7.768, 0.681, 8.762], [3.17, 9.232, 7.513], [5.41, 7.195, 6.754], [4.059, 3.916, 10.128], [8.048, 7.486, 11.183], [3.918, 1.705, 13.762], [5.585, 6.609, 8.269], [2.811, 0.039, 6.619], [5.078, 1.681, 12.632], [9.612, 7.793, 7.034], [8.996, 4.578, 7.91], [4.389, 8.449, 6.822], [5.712, 3.369, 8.121], [4.735, 8.745, 14.602], [4.254, 0.382, 22.73], [9.877, 3.801, 17.512], [5.727, 0.383, 21.346], [3.186, 0.367, 18.979], [2.962, 9.14, 23.103], [8.247, 7.381, 21.151], [7.103, 7.36, 17.4], [9.084, 9.208, 14.881], [0.461, 2.05, 17.82], [8.25, 3.882, 21.152], [10.527, 0.603, 13.579], [4.254, 3.883, 22.733], [6.838, 5.635, 21.637], [7.27, 9.171, 19.531], [0.712, 2.451, 13.766], [5.722, 7.384, 21.343], [0.155, 2.132, 23.154], [0.155, 9.134, 23.156], [5.638, 2.113, 17.787], [9.56, 2.118, 19.333], [8.48, 3.887, 19.047], [4.366, 2.17, 19.353], [1.85, 5.619, 19.388], [3.001, 0.384, 21.145], [5.402, 9.131, 23.159], [4.251, 6.984, 17.08], [9.506, 3.882, 22.734], [1.432, 7.638, 17.66], [1.588, 5.637, 21.632], [1.777, 9.066, 19.605], [9.766, 6.074, 16.124], [10.657, 4.253, 14.554], [1.592, 2.134, 21.63], [0.47, 7.386, 21.341], [6.844, 0.504, 17.446], [6.842, 2.133, 21.639], [1.835, 2.086, 19.399], [7.028, 2.128, 19.461], [8.263, 7.444, 19.034], [0.638, 5.526, 17.646], [5.726, 3.884, 21.346], [7.074, 5.655, 19.432], [1.591, 9.135, 21.629], [0.475, 0.384, 21.34], [0.153, 5.634, 23.156], [5.4, 5.634, 23.159], [7.133, 3.811, 17.538], [3.253, 3.905, 19.042], [9.504, 7.383, 22.733], [8.252, 0.377, 21.153], [0.511, 1.935, 15.717], [1.42, 10.472, 17.708], [4.577, 3.932, 17.387], [8.209, 0.446, 18.926], [2.999, 3.885, 21.149], [9.509, 0.38, 22.732], [8.213, 5.635, 23.107], [8.215, 2.135, 23.108], [9.387, 0.554, 15.307], [2.959, 5.639, 23.102], [4.208, 9.075, 18.93], [9.589, 5.83, 18.939], [6.84, 9.133, 21.636], [2.995, 7.392, 21.147], [0.474, 3.885, 21.341], [2.963, 2.136, 23.102], [4.251, 7.385, 22.731], [5.403, 2.133, 23.159], [3.255, 7.329, 18.934], [9.46, 0.689, 17.324], [8.213, 9.132, 23.109], [5.844, 5.649, 17.672], [1.819, 9.722, 10.641], [1.89, 3.842, 17.485], [3.164, 0.287, 13.896], [3.402, 7.154, 15.15], [4.352, 5.605, 14.315], [8.12, 7.338, 15.169], [4.42, 5.662, 19.251], [4.202, 0.716, 17.332], [6.37, 3.994, 13.44], [8.524, 3.965, 15.659], [3.191, 4.024, 15.533], [5.727, 3.368, 11.288], [6.376, 2.166, 14.061], [10.775, 8.854, 13.241], [5.388, 9.236, 16.937], [8.038, 1.883, 14.873]]}, "run_times": ["melt and quench of 2 cells with the learned potential PET-MAD, 64 runs (160 atoms): 1,933 to 5,438 s each on 4 vCPUs (AMD EPYC, Intel Xeon).", "r²SCAN relaxation, 127 runs (160 atoms): 93 to 488 s each on 16 vCPUs (AMD EPYC, Intel Xeon).", "HSE06 single point, 4 runs (160 atoms): 426 to 916 s each on 16 vCPUs (AMD EPYC, Intel Xeon)."]}